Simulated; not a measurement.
{"formula": "GdPSe2S2", "space_group": "P-1", "property": "altermagnetism and spin splitting", "method": {"name": "r²SCAN+rVV10", "program": "dft", "known_error": "Its classing of a given order agreed with a second analysis for all 137 antiferromagnets in our tests, so it is as sure as the calculated order and structure."}, "notes": ["These values belong to the calculated collinear order, which may well not be the real one, and another order would have others.", "The remaining notes are on the crystal's structure and ground state.", "The gap in r²SCAN+rVV10 is typically 20 to 30% too narrow, by our tests.", "r²SCAN+rVV10 can choose the wrong magnetic order, or give one to a crystal that really has none."], "caution": "The crystal's structure or ground state is in some doubt; see the notes after the results.", "structure": {"cell": {"a": 6.501, "b": 6.52, "c": 7.09, "alpha": 86.7, "beta": 89.6, "gamma": 89.03}, "sites": [["Gd", "2i", 0.2427, 0.2049, 0.0618], ["P", "2i", 0.2496, 0.7056, 0.2094], ["Se", "2i", 0.2462, 0.6353, 0.9048], ["Se", "2i", 0.2524, 0.4323, 0.395], ["S", "2i", -0.001, 0.1014, 0.7488], ["S", "2i", 0.4946, 0.8955, 0.2467]], "relaxed_in": "r²SCAN+rVV10", "starting_structure": "a calculated one from the Open Quantum Materials Database"}, "values": {"is_altermagnet": false, "largest_spin_moment_within_a_sphere_μB": 6.99}, "ground_state": {"method": "r²SCAN+rVV10", "program": "dft", "energy_above_hull_meV_per_atom": 9, "magnetic_order": "antiferromagnetic", "kind_of_order_is_decided_in_this_method": false}, "notes_on_the_results": {"notes": ["In the calculated order, spins are opposed in all of the Gd–Gd pairs at 4.30 Å and in all at 4.36 Å. The real crystal's pattern can be another.", "It isn't an altermagnet, since an inversion takes one spin's atoms to the other's, which makes the two spins' bands the same at every k-point. None of the orders that were searched is one.", "The remaining notes are on the crystal's structure and ground state.", "The magnetic order is undecided, since the lowest states are too close to rank with confidence.", "The gap depends on the order: in r²SCAN+rVV10 and on the same k-points, another state, with a net moment of 7.0 μB per formula unit, has a gap that is 0.12 eV narrower."]}}